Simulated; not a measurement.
{"formula": "Rb3NpGe2O8", "space_group": "C2/m", "property": "relaxed structure and formation energy", "method": {"name": "r²SCAN+U (U = 1 eV on Np)", "program": "dft", "known_error": "On 18 oxides and halides of Np and Pu in our tests, each left out of the fit of its elements' energies, it missed measured formation enthalpies by 0.04 eV per atom on average, but, partly against estimated enthalpies, it put some halides 0.05 to 0.27 too low."}, "notes": ["A learned potential took the relaxation's first steps, and DFT finished it. No distortion of lower symmetry was looked for, except any that an order of spins or orbitals brings, so the crystal may be unstable against one.", "The values with spin–orbit coupling rest on a further run, with no atom moved and the spins started along c. All the others leave it out.", "The hull is built from a list of measured and predicted phases of these elements, in the same method. Most of those were relaxed by a learned potential and then loosely by DFT, which in a few left the potential's cell as it was.", "The energies of the metals with a U, and of O₂, F₂ and Cl₂, each have a shift that is fitted to measured formation enthalpies.", "A label such as Rb1 counts that element's sites, in the structure's order.", "The formation energy is relative to bcc Rb, Np's fitted energy, diamond Ge and O₂'s fitted energy.", "Our list of phases has no other structure of this formula, so none was compared.", "The moments on neptunium are the spins alone, without the orbital moment, which opposes the spin and is usually as large or larger. The real moments on neptunium, and their order, may be quite different, or they may vanish.", "Neptunium has no stable isotope, so this crystal is radioactive.", "The formation energy isn't corrected for spin–orbit coupling.", "In our tests on NpO₂ and PuO₂, the gap in r²SCAN+U was 0.9 to 1.4 eV too narrow (against the measured gaps in McCleskey et al., J. Appl. Phys. 113, 013515, 2013).", "With spin–orbit coupling a gap in r²SCAN+U is usually too narrow, so it needn't be nearer the real one than the gap without.", "r²SCAN+U can choose the wrong magnetic order, or give one to a crystal that really has none."], "caution": "Some of these results are doubtful; see the notes after them.", "structure": {"cell": {"a": 9.747, "b": 5.866, "c": 8.5, "beta": 90.58}, "sites": [["Rb", "2a", 0, 0, 0], ["Rb", "4i", 0.3092, 0, 0.2128], ["Np", "2c", 0, 0, 0.5], ["Ge", "4i", 0.344, 0, 0.7079], ["O", "4i", 0.2066, 0, 0.566], ["O", "4i", 0.2791, 0, 0.8928], ["O", "8j", 0.0512, 0.2573, 0.3248]], "relaxed_in": "r²SCAN+U (U = 1 eV on Np)", "before_relaxation": {"source": "a calculated one from the Alexandria database", "space_group": "P-3m1", "cell": {"a": 5.938, "c": 8.438}, "sites": [["Rb", "1a", 0, 0, 0], ["Rb", "2d", "1/3", "2/3", 0.2447], ["Np", "1b", 0, 0, 0.5], ["Ge", "2d", "1/3", "2/3", 0.7259], ["O", "2d", "1/3", "2/3", 0.9281], ["O", "6i", 0.1699, 0.8301, 0.6478]]}}, "values": {"formation_energy_eV_per_atom": -2.296, "energy_above_hull_meV_per_atom": 39, "band_gap_eV": 1.77, "gap_is_direct": true, "least_direct_gap_eV": 1.77, "density_g_per_cm3": 5.24, "volume_Å3_per_atom": 17.36, "magnetic_order": "ferromagnetic", "kind_of_order_is_decided_in_this_method": false, "net_moment_μB_per_formula_unit": 2.0, "band_gap_with_spin_orbit_eV": 1.48, "dimensions_of_bonding": 3, "is_polar": false, "nearest_neighbours_Å": {"Ge–O": 1.7, "Np–O": 2.09, "Rb–O": 2.73}, "neighbours": {"Rb1": "10 O (2 at 2.88, 4 at 3.18 and 4 at 3.75 Å) and 2 Rb at 3.50 Å [2 more O at 4.22 Å]", "Rb2": "8 O at 2.73 to 3.18 Å [2 more O at 3.49 Å]", "Np": "6 O (2 at 2.09 and 4 at 2.18 Å) [NpO₆ octahedron]", "Ge": "4 O (1 at 1.70, 2 at 1.78 and 1 at 1.79 Å) [GeO₄ tetrahedron]", "O1": "1 Ge at 1.79 Å, 1 Np at 2.09 Å and 1 Rb at 3.17 Å", "O2": "1 Ge at 1.70 Å and 6 Rb (4 at 2.73 to 3.18 and 2 at 3.75 Å)", "O3": "1 Ge at 1.78 Å, 1 Np at 2.18 Å and 3 Rb (1 at 2.91, 1 at 3.09 and 1 at 3.18 Å)"}, "shortest_distances_of_other_pairs_Å": {"Rb–Ge": 3.36, "Np–Ge": 3.75, "Rb–Np": 3.9}, "lowest_mixture_of_other_formulas": [{"formula": "Rb2Ge2O5", "space_group": "C2/c", "share_of_atoms": 0.643, "formation_energy_eV_per_atom": -1.989, "structure_is_from": "OQMD"}, {"formula": "Rb2NpO4", "space_group": "I4/mmm", "share_of_atoms": 0.25, "formation_energy_eV_per_atom": -2.655, "structure_is_from": "the Materials Project"}, {"formula": "NpO2", "space_group": "Fm-3m", "share_of_atoms": 0.107, "formation_energy_eV_per_atom": -3.662, "structure_is_from": "the Materials Project"}], "energy_above_that_mixture_meV_per_atom": 39}, "notes_on_the_results": {"notes": ["The crystal's relaxation moved far from the starting structure.", "The crystal's relaxation began in space group P-3m1 with 14 atoms in the primitive cell, and didn't keep that symmetry.", "Through its 6 O, Np shares corners with 6 Ge. Through its 4 O, Ge shares corners with 3 Np. That count leaves out Rb.", "The magnetic order is undecided, since the lowest states are too close to rank with confidence.", "Occupations of the f shells' natural orbitals, out of 1 for each spin, with U = 1 eV on Np: Np, majority 1.00, 0.99, 0.29, 0.23, 0.19, 0.11, 0.10 and minority 0.17, 0.16 × 2, 0.09 × 2, 0.04, 0.00. These 5f orbitals are found without spin–orbit coupling, which would mix them, so the real states are combinations of them.", "The electrons with a U may settle in several states, and this is the lowest that a search found in this cell. The orbitals with a U have less symmetry than the starting structure, and the atoms were free to follow. An order of f orbitals can distort a crystal far more here than it really does.", "The band gap is direct, at the zone-boundary point k = (1, 0, −0.5). Both edges of the gap belong to the majority spin. Here k is in the reciprocal axes of the conventional cell."]}, "run_times": {"relaxation_and_ground_state": ["The learned potential PET-OMat, first guess at the structure, which DFT may not use (14 atoms): 10 s on 4 vCPUs (AMD EPYC).", "r²SCAN+U single point, 15 runs (14 atoms): from 16 s (48 k-points, light settings) to 82 s (48 k-points, spin-polarised) on 4 vCPUs, summing to 12 min.", "r²SCAN+U single point, 11 runs (spin-polarised): from 16 s (28 atoms, 24 k-points, light settings) to 3.8 min (56 atoms, 48 k-points) on 16 vCPUs, summing to 11 min.", "r²SCAN+U search for the lowest filling of the orbitals, 3 runs (14 atoms, spin-polarised, light settings): from 32 s (16 k-points) to 2.0 min (18 k-points) on 4 vCPUs, summing to 4.0 min.", "r²SCAN+U relaxation, 2 runs (14 atoms, 48 k-points, spin-polarised): 1.8 min (11 steps) and 3.8 min (19 steps) on 16 vCPUs (Intel Xeon).", "r²SCAN+U single point with band energies, 2 runs (14 atoms, 192 k-points, spin-polarised): 34 s (bands at 5 k-points) and 72 s (bands at 87 k-points) on 16 vCPUs (Intel Xeon).", "r²SCAN+U single point with band energies (14 atoms, 24 k-points, bands at 11 k-points, spin-polarised): 52 s on 4 vCPUs (Intel Xeon).", "r²SCAN+U+SOC single point with band energies, 2 runs (14 atoms, 24 k-points): 33 s (bands at 11 k-points) and 6.3 min (with a search for the band edges over many further k-points) on 16 vCPUs.", "Together these used 8.0 vCPU-hours."]}}